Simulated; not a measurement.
{"molecule": "NbCl3", "what": "How niobium trichloride ionises, takes up an electron and breaks into ions, in the gas", "formula": "Cl3Nb", "about": "Each species is calculated as one molecule in vacuum, in its lowest form found. Molecules are chosen to fill series, and some have never been made.", "series": ["The ions of MCl3, in the gas", "The ions of NbX3, in the gas", "The ions of NbFₙCl3, in the gas", "The ions of NbF₃₋ₙClₙ, in the gas", "The ions of NbClₙ, in the gas", "Ions by the loss of Cl from MCl3, in the gas", "Ions by the loss of X from NbX3, in the gas", "Ions by the loss of Cl from NbFₙCl3, in the gas", "Ions by the loss of Cl from NbF₃₋ₙClₙ, in the gas", "Ions by the loss of Cl from NbClₙ, in the gas"], "method": {"program": "PySCF 2.15.1, with density fitting. Our own code converges most of its orbitals, by direct minimisation, moves the atoms, and does some of its sums in a faster order.", "structures": "Relaxed in ωB97X-D3(BJ) and def2-TZVP (def2-SVP on C and H past 12 atoms), with core potentials beyond Kr, and with diffuse s and p functions for an anion. Differences of its forces gave the harmonic vibrations. Hirshfeld's charges and spins rest on spherical, spin-restricted Hartree–Fock atoms in their ground configurations, with fractional fillings.", "search": "A neutral's shapes, conformers and spins were searched with the learned potential OrbMol-v2, and then with DFT. Each ion was relaxed in its likely spins, first in def2-SVP, from the neutral's structure, from forms that the potential proposed and, with up to 8 atoms, from stretched and bent ones. It's the lowest form that any start reached, even if its bonds changed. Other isomers weren't searched for, and may lie lower.", "energies": "Differences of single points on those structures, with all electrons and scalar relativity (X2C), in x2c-TZVPPall with diffuse s, p and d functions (on H, x2c-TZVPall with a diffuse s). Each electronic state is the lowest found in ωB97X-D3(BJ), and the other methods start from it. Open shells are unrestricted, and so is a singlet where that was found to lower it. The main method is ωB97M-V, whose VV10 term is added after convergence, and B2GP-PLYP is a double hybrid. Each species has the spin that is lowest in ωB97M-V, unless all three other functionals put another lower. PBE0, and r²SCAN more so, tend to spread a hole or an extra electron too widely, which makes such ions too stable. An anion counts only if it holds its electron, in ωB97M-V and at its own structure, since the energy of one that doesn't depends on the basis.", "CCSD(T)": "On BHandHLYP's determinant of the same state, in x2c-QZVPPall with diffuse s to f functions (on H, x2c-TZVPPall with diffuse s and p). The empty orbitals are cut to the natural ones with fillings over about 10⁻⁴, and MP2 adds the rest. The valence is correlated, with the outer core of groups 1 to 12 and the filled d shell of groups 13 and 14. It isn't extrapolated to a complete basis.", "shared_terms": "Every method's value includes the same spin–orbit shift, from two-component X2C with Boettger's screening, in a split-valence basis, with 30% exact and 70% non-collinear Slater exchange, whose spin part is scaled where a transition metal's spin would otherwise change. In tests that scaling itself lowered a state by up to 0.14 eV (2% of an ionisation energy), and which states had it isn't recorded. The shift can also miss much of a degenerate level's lowering, which matters most in small radicals of heavy metals. Adiabatic values and thresholds are for 0 K, with the same unscaled zero-point energies. Vertical ones have none. An affinity is positive where the anion lies below the neutral.", "neutrals_whose_search_was_refined_in_PBE0-D3(BJ)_in_dft": ["NbCl3", "NbCl2"]}, "checks_against_measurements": ["On 24 measured vertical ionisation energies of transition metals' compounds (d⁰ and d¹⁰ halides and oxides, metallocenes and two carbonyls), ωB97M-V is off by a mean of 0.22 eV (2.3%), which passes the limit of 5% that was set beforehand, as do its trends. It had no case like this one, so this counts as unchecked.", "On 23 measured adiabatic ionisation energies of transition metals' compounds (small oxides, carbonyls, Cp compounds and three monofluorides), ωB97M-V is off by a mean of 0.22 eV (2.9%), which passes the limit of 5% that was set beforehand, as do its trends. It had no case like this one, so this counts as unchecked.", "On 36 measured adiabatic electron affinities of transition metals' compounds (mostly oxides and carbonyls, with only two halides), ωB97M-V is off by a mean of 0.20 eV (9.8%), which passes the limit of 12% that was set beforehand, as do its trends. It had no case like this one, so this counts as unchecked.", "On 14 measured vertical detachment energies (two thirds of them of metal halides' closed-shell anions), ωB97M-V is off by a mean of 0.13 eV (2.7%), but that is too few to judge. It gave no value for 1 more. Its mean signed error is -2.0%, and its largest is 0.22 eV. Its differences between related molecules are 17% off, and 5 of the 5 that are clearly not zero have the right sign. The other methods' mean errors are PBE0-D3(BJ) 11.1% on 14, r²SCAN-D4 15.0% on 14, B2GP-PLYP-D3(BJ) 5.4% on 14, CCSD(T) 1.2% on 14.", "On 16 measured thresholds of dissociative ionisation (of halomethanes, three hydrides and three carbonyls), ωB97M-V is off by a mean of 0.25 eV (2.1%), which passes the limit of 3% that was set beforehand, as do its trends. It had no case like this one, so this counts as unchecked.", "Vertical affinities and the other thresholds have no check of their own."], "check_of_the_search": "120 of these molecules, of up to 25 atoms, were drawn at random and calculated again from other starts, with twice the search. Of 63 main-group ones, 59 kept their ionisation energies and adiabatic affinity within 0.05 eV (about 0.5% of an ionisation energy), and in 1 a value changed by over 0.2 eV or only one search found the ion. Of 57 with a transition metal, 54 kept their ionisation energies and adiabatic affinity within 0.05 eV (about 0.5% of an ionisation energy), and in none a value changed by over 0.2 eV or only one search found the ion.", "check_in_a_second_code": "Psi4 1.11 repeated ωB97M-V's single points for 56 small molecules drawn at random, from its own first guess and with no search for the electronic state. Of 99 adiabatic ionisation energies and affinities, 88 agree within 0.02 eV (about 0.2% of an ionisation energy, or 1% of an affinity), and 9 differ by over 0.1 eV. In 8 of those Psi4's total energies are the higher, as they would be if it stopped in a higher state. The median difference is 0.3 meV. ", "doubts": ["Some of these results are doubtful; see the notes after them."], "ionisation": {"vertical_ionisation_energy": {"eV": {"ωB97M-V": 8.34, "PBE0-D3(BJ)": 8.25, "r²SCAN-D4": 8.05, "B2GP-PLYP-D3(BJ)": 8.11, "CCSD(T)": 8.18}, "agreement": "They agree on its sign, and span 0.29 eV (3% of ωB97M-V's).", "of_which_eV": {"spin–orbit": 0.0}}, "adiabatic_ionisation_energy": {"eV": {"ωB97M-V": 8.1, "PBE0-D3(BJ)": 8.01, "r²SCAN-D4": 7.86, "B2GP-PLYP-D3(BJ)": 7.9, "CCSD(T)": 7.98}, "agreement": "They agree on its sign, and span 0.24 eV (3% of ωB97M-V's).", "of_which_eV": {"zero-point": 0.02, "spin–orbit": 0.0}}, "the_ion's_relaxation_from_the_neutral's_structure_in_ωB97M-V_eV": -0.26, "the_orbital_that_is_emptied_in_ωB97M-V": {"percent_on": {"Nb 4d": 74, "Cl 3p": 21, "beyond the free atoms' filled and partly filled shells": 5}, "rms_radius_Å": 1.5, "without_that_electron_it_is_a": "doublet"}}, "attachment": {"vertical_electron_affinity": {"eV": {"ωB97M-V": 1.81, "PBE0-D3(BJ)": 1.84, "r²SCAN-D4": 1.73, "B2GP-PLYP-D3(BJ)": 1.74, "CCSD(T)": 1.79}, "agreement": "They agree on its sign, and span 0.11 eV (6% of ωB97M-V's).", "of_which_eV": {"spin–orbit": -0.01}}, "adiabatic_electron_affinity": {"eV": {"ωB97M-V": 2.17, "PBE0-D3(BJ)": 2.11, "r²SCAN-D4": 2.02, "B2GP-PLYP-D3(BJ)": 2.05, "CCSD(T)": 2.12}, "agreement": "They agree on its sign, and span 0.15 eV (7% of ωB97M-V's).", "of_which_eV": {"zero-point": 0.01, "spin–orbit": -0.01}}, "anion's_vertical_detachment_energy": {"eV": {"ωB97M-V": 2.44, "PBE0-D3(BJ)": 2.44, "r²SCAN-D4": 2.31, "B2GP-PLYP-D3(BJ)": 2.35, "CCSD(T)": 2.41}, "agreement": "They agree on its sign, and span 0.13 eV (5% of ωB97M-V's).", "of_which_eV": {"spin–orbit": -0.02}}, "the_ion's_relaxation_from_the_neutral's_structure_in_ωB97M-V_eV": -0.34, "the_extra_electron's_orbital_in_the_relaxed_anion_in_ωB97M-V": {"percent_on": {"Nb 4d": 82, "Cl 3p": 13, "beyond the free atoms' filled and partly filled shells": 4}, "rms_radius_Å": 1.5, "without_that_electron_it_is_a": "triplet"}}, "breaking": {"a_threshold_is": "The least energy that an electron has to bring, for two parts at rest in their lowest forms. An ion can appear later than that, since no barrier or rate of breaking is calculated, and attachment happens only at the molecule's resonances, which aren't calculated either. A negative threshold means that the step gives out energy. To break a bond into neutrals or an ion pair, an electron usually has to excite the molecule first, which can take several eV more than the energy given. Only the breaks that are listed were calculated, and another, such as one within a ligand or the loss of H2 or HX, may need less.", "breaks": [{"parts": [{"species": "NbCl2", "name": "niobium dichloride", "spins": {"NbCl2": "quartet", "NbCl2⁺": "triplet", "NbCl2⁻": "triplet"}, "in_ωB97M-V_eV": {"adiabatic ionisation energy": 8.03, "adiabatic electron affinity": 1.46}}, {"species": "Cl", "name": "chlorine atom", "spins": {"Cl": "doublet", "Cl⁺": "triplet", "Cl⁻": "singlet"}, "in_ωB97M-V_eV": {"adiabatic ionisation energy": 12.99, "adiabatic electron affinity": 3.59}}], "thresholds": [{"bond dissociation energy at 0 K": "NbCl3 → NbCl2 + Cl", "eV": {"ωB97M-V": 4.32, "PBE0-D3(BJ)": 4.29, "r²SCAN-D4": 4.39, "B2GP-PLYP-D3(BJ)": 4.31, "CCSD(T)": 4.25}, "agreement": "They agree on its sign, and span 0.14 eV (3% of ωB97M-V's).", "of_which_eV": {"zero-point": -0.04, "spin–orbit": -0.03}}, {"dissociative ionisation": "e⁻ + NbCl3 → NbCl2⁺ + Cl + 2 e⁻", "eV": {"ωB97M-V": 12.34, "PBE0-D3(BJ)": 12.34, "r²SCAN-D4": 12.39, "B2GP-PLYP-D3(BJ)": 12.34, "CCSD(T)": 12.38}, "agreement": "They agree on its sign, and span 0.05 eV (0% of ωB97M-V's).", "of_which_eV": {"zero-point": -0.02, "spin–orbit": -0.04}, "dissociation_energy_of_NbCl3⁺_into_these_in_ωB97M-V_eV": 4.24}, {"dissociative ionisation": "e⁻ + NbCl3 → NbCl2 + Cl⁺ + 2 e⁻", "eV": {"ωB97M-V": 17.3, "PBE0-D3(BJ)": 17.27, "r²SCAN-D4": 17.42, "B2GP-PLYP-D3(BJ)": 17.2, "CCSD(T)": 17.15}, "agreement": "They agree on its sign, and span 0.27 eV (2% of ωB97M-V's).", "of_which_eV": {"zero-point": -0.04, "spin–orbit": -0.01}, "dissociation_energy_of_NbCl3⁺_into_these_in_ωB97M-V_eV": 9.2}, {"dissociative attachment": "e⁻ + NbCl3 → NbCl2⁻ + Cl", "eV": {"ωB97M-V": 2.85, "PBE0-D3(BJ)": 3.21, "r²SCAN-D4": 3.46, "B2GP-PLYP-D3(BJ)": 3.0, "CCSD(T)": 2.88}, "agreement": "They agree on its sign, and span 0.61 eV (21% of ωB97M-V's).", "of_which_eV": {"zero-point": -0.04, "spin–orbit": -0.05}, "dissociation_energy_of_NbCl3⁻_into_these_in_ωB97M-V_eV": 5.02}, {"dissociative attachment": "e⁻ + NbCl3 → NbCl2 + Cl⁻", "eV": {"ωB97M-V": 0.73, "PBE0-D3(BJ)": 0.77, "r²SCAN-D4": 0.82, "B2GP-PLYP-D3(BJ)": 0.8, "CCSD(T)": 0.73}, "agreement": "They agree on its sign, and span 0.09 eV (12% of ωB97M-V's).", "of_which_eV": {"zero-point": -0.04, "spin–orbit": 0.01}, "dissociation_energy_of_NbCl3⁻_into_these_in_ωB97M-V_eV": 2.9}, {"ion pair": "e⁻ + NbCl3 → NbCl2⁺ + Cl⁻ + e⁻", "eV": {"ωB97M-V": 8.76, "PBE0-D3(BJ)": 8.82, "r²SCAN-D4": 8.82, "B2GP-PLYP-D3(BJ)": 8.83, "CCSD(T)": 8.86}, "agreement": "They agree on its sign, and span 0.10 eV (1% of ωB97M-V's).", "of_which_eV": {"zero-point": -0.02, "spin–orbit": 0.0}}]}], "notes": ["In ωB97M-V the lowest dissociative ionisation here is e⁻ + NbCl3 → NbCl2⁺ + Cl + 2 e⁻, at 12.34 eV. It's the lowest in the other methods too.", "In ωB97M-V the lowest dissociative attachment here is e⁻ + NbCl3 → NbCl2 + Cl⁻, at 0.73 eV. It's the lowest in the other methods too."]}, "structures": [{"species": "NbCl3", "spin": "triplet", "⟨S²⟩_in_ωB97M-V": 2.01, "spins_relaxed": ["singlet", "triplet"], "electronic_energies_of_other_low_spins_over_this_one_eV": {"singlet": {"ωB97M-V": 0.17, "PBE0-D3(BJ)": 0.23, "r²SCAN-D4": 0.18, "B2GP-PLYP-D3(BJ)": 0.2, "note": "This is a mixture of spins (⟨S²⟩ is 0.76 in ωB97M-V), so the pure singlet's gap may differ much."}}, "in_ωB97X-D3(BJ)": {"parts": [{"part": "Nb", "count": 1, "Hirshfeld_charge_e": 0.6, "Hirshfeld_spin": 1.82}, {"part": "Cl", "count": 2, "distances_Å": {"Nb–Cl": 2.284}, "Hirshfeld_charge_e": -0.21, "Hirshfeld_spin": 0.08}, {"part": "Cl", "count": 1, "distances_Å": {"Nb–Cl": 2.266}, "Hirshfeld_charge_e": -0.17, "Hirshfeld_spin": 0.02}], "angles_degrees": {"Cl–Nb–Cl": [111, 125]}, "zero_point_energy_eV": 0.089, "harmonic_wavenumbers_cm⁻¹": "38 71 102 384 389 458", "atoms_Å": "Nb 0.000 0.000 0.000; Cl 1.046 -1.486 -1.384; Cl 0.011 2.249 -0.274; Cl -1.065 -1.096 1.697"}}, {"species": "NbCl3⁺", "spin": "doublet", "⟨S²⟩_in_ωB97M-V": 0.75, "starts_relaxed": {"by the learned potential": 22, "by DFT": 7}, "in_ωB97X-D3(BJ)": {"parts": [{"part": "Nb", "count": 1, "Hirshfeld_charge_e": 0.93, "Hirshfeld_spin": 0.97}, {"part": "Cl", "count": 3, "distances_Å": {"Nb–Cl": 2.19}, "Hirshfeld_charge_e": 0.02, "Hirshfeld_spin": 0.01}], "angles_degrees": {"Cl–Nb–Cl": [118]}, "zero_point_energy_eV": 0.11, "harmonic_wavenumbers_cm⁻¹": "47 111 112 456 526 526", "atoms_Å": "Nb 0.000 0.000 0.000; Cl 1.344 -1.222 -1.223; Cl 0.272 2.173 -0.032; Cl -0.841 -0.900 1.810"}}, {"species": "NbCl3⁻", "spin": "quartet", "⟨S²⟩_in_ωB97M-V": 3.76, "spins_relaxed": ["doublet", "quartet"], "electronic_energies_of_other_low_spins_over_this_one_eV": {"doublet": {"ωB97M-V": 0.5, "PBE0-D3(BJ)": 0.55, "r²SCAN-D4": 0.44, "B2GP-PLYP-D3(BJ)": 0.51, "note": "This is a mixture of spins (⟨S²⟩ is 1.58 in ωB97M-V), so the pure doublet's gap may differ much."}}, "starts_relaxed": {"by the learned potential": 36, "by DFT": 14}, "in_ωB97X-D3(BJ)": {"parts": [{"part": "Nb", "count": 1, "Hirshfeld_charge_e": 0.2, "Hirshfeld_spin": 2.71}, {"part": "Cl", "count": 3, "distances_Å": {"Nb–Cl": 2.392}, "Hirshfeld_charge_e": -0.4, "Hirshfeld_spin": 0.1}], "angles_degrees": {"Cl–Nb–Cl": [120]}, "zero_point_energy_eV": 0.076, "harmonic_wavenumbers_cm⁻¹": "46 78 78 306 356 356", "atoms_Å": "Nb 0.000 0.000 0.000; Cl 1.238 -1.369 -1.522; Cl -0.110 2.366 -0.336; Cl -1.114 -0.998 1.867"}}], "notes_on_the_results": {"doubts": ["The methods disagree on the spin of NbCl2⁻: the quintet is lower in PBE0-D3(BJ) and r²SCAN-D4, by up to 0.48 eV. The relaxed NbCl2⁻ is taken as the triplet in every method.", "The methods disagree on the spin of NbCl2⁻: the singlet is lower in r²SCAN-D4, by up to 0.03 eV. The relaxed NbCl2⁻ is taken as the triplet in every method."]}, "run_times": ["ωB97X-D3(BJ) relaxations of a neutral species, with its vibrations, and its single points in four functionals and with spin–orbit coupling, and its ions at that structure, its Hartree–Fock orbitals and its dipole in small fields, in PySCF, 3 runs (1 to 4 atoms): 20 to 799 s each on 4 vCPUs (AMD EPYC).", "CCSD(T) in a quadruple-zeta basis, in PySCF, 6 runs (4 atoms): 386 to 772 s each on 16 vCPUs (AMD EPYC, Intel Xeon).", "search over the ions' shapes, conformers and spins, with the learned potential OrbMol-v2, 2 runs (3 to 4 atoms): 22 to 23 s each on 4 vCPUs (AMD EPYC).", "ωB97X-D3(BJ) relaxations of a cation, with its vibrations, and its single points in four functionals and with spin–orbit coupling, in PySCF, 3 runs (1 to 4 atoms): 14 to 375 s each on 4 vCPUs (AMD EPYC).", "ωB97X-D3(BJ) relaxations of an anion, with its vibrations, and its single points in four functionals and with spin–orbit coupling, in PySCF, 3 runs (1 to 4 atoms): 13 to 1,264 s each on 4 vCPUs (AMD EPYC).", "CCSD(T) in a quadruple-zeta basis, in PySCF, 6 runs (3 atoms): 112 to 292 s each on 8 vCPUs (AMD EPYC, Intel Xeon).", "CCSD(T) in a quadruple-zeta basis, in PySCF, 3 runs (1 atoms): 6 to 10 s each on 4 vCPUs (AMD EPYC)."]}